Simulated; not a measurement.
{"formula": "Ti2N2F", "space_group": "I4/mmm", "property": "orbital make-up of the electronic states", "method": {"name": "r²SCAN, with Löwdin's projections of the states", "program": "our DFT code", "known_error": "In our tests on 61 crystals, our DFT code and VASP agreed within 0.05 eV on a centre and 1 point on a share nine times in ten, but another choice of orbitals often changes a share by 10 to 60% of itself, and typically moves a centre by 0.1 eV, or by 0.3 for an early metal's d and 0.7 for a metal's p."}, "notes": ["Our DFT code projects the states on free atoms' orbitals, made orthogonal by Löwdin's method, and our own script averages over energy, so counts and shares are approximate.", "A shell's centre is the mean energy of the middle 80% of its filled states, over all its element's atoms, and its marks are the means around their 10% and 90% points. Its count includes its share of the bonds, so a formally empty shell has one too.", "What a shell has below the lowest energy that is counted, as in the 2s bands of N, O and F, is left out, so its count can be short.", "Energies are from the Fermi level, and states are counted down to −12 eV. A shell may have gaps between its marks, so its centre is a mean and needn't be a level. Weight in a distant band can pull a mark far out, and the centre too.", "Densities of states are of both spins, and are converged to about 5%, except beside narrow peaks and in dips. Those at the Fermi level are averaged over about 0.1 eV, so beside a steep edge they take in its tail.", "The rest of the states lies in shells that aren't named, such as most elements' outer s, or in no orbital, as between the atoms. Most metals' empty p shells aren't projected on, so their neighbours' counts and shares take in part of that weight."], "values": {"filled_shells": {"Ti 3d": {"electrons_per_atom": 2.2, "centre_eV": -4.43, "lower_mark_eV": -7.0, "upper_mark_eV": -0.5}, "N 2p": {"electrons_per_atom": 4.1, "centre_eV": -4.66, "lower_mark_eV": -6.6, "upper_mark_eV": -3.1}, "F 2p": {"electrons_per_atom": 5.6, "centre_eV": -6.72, "lower_mark_eV": -7.9, "upper_mark_eV": -5.0}}, "states_at_the_fermi_level_per_eV_per_atom": 0.39, "mean_states_per_eV_per_atom_in_ranges_from_the_fermi_level": {"−1.5 to 0 eV": 0.12, "−0.3 to 0 eV": 0.32, "0 to 0.3 eV": 0.42, "0 to 1.5 eV": 0.54}, "shares_at_the_fermi_level_percent": {"Ti 3d": 86, "N 2p": 10, "F 2p": 2, "the rest": 2}, "states_at_the_fermi_level_per_eV_per_atom_of_its_element": {"Ti 3d": 0.83, "N 2p": 0.1, "F 2p": 0.047}}, "structure": {"cell": {"a": 2.92, "c": 12.327}, "sites": [["Ti", "4e", 0, 0, 0.1606], ["N", "4e", 0, 0, 0.3304], ["F", "2a", 0, 0, 0]], "relaxed_in": "r²SCAN", "starting_structure": "a calculated one from the Alexandria database"}, "ground_state": {"method": "r²SCAN", "program": "our DFT code", "energy_above_hull_meV_per_atom": 0, "magnetic_order": "none"}, "notes_on_the_results": {"notes": ["Within 1.5 eV of the Fermi level the density of states, per eV and atom and averaged over about 0.1 eV, is highest (1.00) at +1.40 eV. Within 1.5 eV of the Fermi level it is lowest (0.024) at the lower end of that range."]}, "run_times": {"this_property": ["Our DFT code, r²SCAN single point with density of states (5 atoms, 12×12×12 k-mesh, 23×23×23 k-mesh for the density of states): 9 s on 16 vCPUs (AMD EPYC)."]}}